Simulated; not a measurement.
{"material": "amorphous SiO₂/largely crystalline HfO₂ with an oxide layer of 75% Rb and 25% Y", "family": "dipole layers between amorphous silica and largely crystalline hafnia", "design": {"dopant": "Rb", "codopant": "Y", "share": 25}, "added_cations_1e14_per_cm2": {"Rb": 5.44, "Y": 1.81}, "method": "Learned potentials made this structure. NEP89 quenched the two films, and PET-MAD relaxed them, and then, with every mass set to 25 u, melted the middle of the stack at 5000 K, held it at 3200 K for 4.5 ps, cooled it to 1400 K in 9 ps and then to 100 K, and relaxed it. r²SCAN at 500 eV (PAW, Γ point, dipole correction) then relaxed it for up to 12 steps, towards 0.12 eV/Å. Atoms tagged 0 stayed where the potentials put them, and those tagged 2 moved as one body. The undoped stacks' and crystalline oxides' values were calculated beforehand in the DFT code, with the same PAW files. A threshold shift is the vacuum step of a blank, which is the same stack with a layer of HfO₂, less this stack's.", "check_against_measurements": "This method missed its check: for six elements, differences between mean shifts were 0.32 V off, where 0.25 was allowed and predicting no change gives 0.44. That supports a large change's direction, and not its size. The other quantities are unchecked. No measured shift was compared for Rb. Measured with Y alone, in other stacks: −0.14 V for 0.1 nm of its oxide, and −0.22 V for 0.7 nm (Zheng et al., IEEE Transactions on Electron Devices, 2022).", "limits": "There is no silicon channel, gate metal or fixed charge, and the layer was put at the interface by hand. The potentials have no explicit long-range electrostatics. PET-MAD's energies favour large dipoles more than r²SCAN's do, so it probably exaggerates differences between layers. The slab's free faces can set its gap. The melt's height is fixed by an assumed volume for each oxide, which the added thickness mostly repeats.", "note": "This is one small glass. Its step scatters from glass to glass by 0.6 to 1.2 V, depending on the layer, so only the mean of many is a prediction. A state's shares are as the DFT code divides it among the atoms, and another division would give other shares.", "zero_of_the_shifts": "The blank only adds HfO₂ to HfO₂, which should shift nothing, yet its vacuum step lies 0.26 ± 0.05 V from that of the stack with no layer, for an unknown cause. So the zero of these shifts is unsure by about that much, and those from the blank were mostly more negative than the measured ones.", "threshold_shift_of_all_cells_V": {"mean": -1.668, "standard_error": 0.107, "cells": 122, "mean_from_the_stack_with_no_layer": -1.406}, "r2SCAN": {"vacuum_step_hafnia_less_silica_eV": 0.694, "slab_gap_eV": 3.525, "highest_filled_state_shares": {"O": 0.94, "Si": 0.0, "Hf": 0.05, "Rb": 0.0, "Y": 0.0}, "lowest_empty_state_shares": {"O": 0.68, "Si": 0.24, "Hf": 0.01, "Rb": 0.06, "Y": 0.01}, "threshold_shift_V": -2.283, "largest_force_left_eV_per_angstrom": 0.119, "dopants": {"Rb": {"effective_coordination_number": 6.3, "oxygen_bond_angstrom": 2.919, "share_of_its_oxygens_on_Si": 0.69, "share_of_its_oxygens_on_Hf": 0.34}, "Y": {"effective_coordination_number": 5.01, "oxygen_bond_angstrom": 2.236, "share_of_its_oxygens_on_Si": 0.33, "share_of_its_oxygens_on_Hf": 0.67}}, "Si_O_Si_bridges": 45, "oxygens_on_one_Si": 6, "O_O_bonds": 0}, "structure_from_the_learned_potentials": {"cell_angstrom": [10.5, 10.5, 29.0], "elements": "O Si O O Si O O O O O O O Si Si O O Si Si O O Si O O O O O O Si Si O Si Si O Si Si Si O Si O O O Si Si O O O O O Si Si O O Si Si O O O O O O Si O O O O Si O O O O Si O O O O Hf O O Hf O O O O O O O Hf O O O O O O Hf O O O O Hf O O O Hf Hf O O Hf Hf O O O O O O O O Hf O Hf O Hf Hf O Hf O Hf O Hf O Hf Hf O Hf O O Hf O Hf Hf O O Hf O Hf O O Rb O Rb Rb Rb Y Rb Rb O O Y O", "tags": "11101010001001110000010010011111101100010101111100010010000101001011001012222211221111222121212211221211112221111112122212222121211121212221121111111111111111", "positions_angstrom": [[1.839, 5.351, 9.512], [1.741, 8.21, 13.681], [10.317, 1.395, 10.778], [10.174, 3.996, 5.221], [6.091, 1.025, 11.969], [6.128, 1.006, 5.699], [5.725, 1.367, 10.333], [4.032, 7.667, 8.322], [0.287, 7.834, 7.537], [8.171, 8.088, 7.887], [5.177, 10.259, 12.514], [9.475, 1.37, 5.612], [5.433, 10.312, 6.593], [2.701, 4.004, 9.32], [8.099, 1.38, 9.461], [7.685, 0.531, 11.886], [9.619, 8.668, 8.287], [2.504, 10.096, 6.855], [2.319, 4.42, 5.6], [2.261, 8.677, 6.053], [0.765, 8.012, 5.993], [7.0, 6.959, 10.003], [1.303, 0.606, 6.482], [10.314, 9.224, 5.382], [8.462, 8.109, 11.951], [5.412, 8.695, 6.276], [7.575, 3.194, 5.523], [1.582, 6.403, 10.677], [4.538, 8.856, 12.015], [2.408, 5.842, 11.946], [7.155, 7.113, 11.665], [8.643, 1.589, 11.015], [10.06, 4.014, 9.812], [4.936, 7.294, 7.018], [2.68, 4.236, 12.118], [0.475, 2.867, 10.479], [6.409, 2.52, 7.825], [6.594, 1.3, 8.887], [6.242, 6.45, 7.465], [1.714, 2.697, 9.378], [8.523, 5.543, 8.445], [9.971, 8.084, 11.374], [10.264, 0.127, 6.266], [8.577, 2.964, 11.751], [1.221, 3.435, 11.839], [3.197, 8.516, 12.861], [7.336, 5.815, 12.488], [5.73, 7.801, 12.136], [9.132, 2.937, 5.93], [0.816, 5.0, 5.853], [6.099, 10.469, 8.076], [2.062, 7.83, 10.119], [6.217, 2.586, 6.2], [9.75, 4.507, 8.319], [1.63, 6.764, 14.364], [9.269, 3.171, 7.534], [0.504, 5.069, 7.451], [4.152, 6.164, 6.142], [0.719, 6.55, 5.289], [4.152, 9.196, 10.467], [3.755, 4.588, 6.372], [3.272, 3.846, 13.508], [2.544, 9.824, 8.447], [3.454, 4.271, 7.936], [0.548, 8.623, 12.494], [7.463, 6.754, 8.458], [3.554, 3.854, 10.724], [0.012, 6.556, 11.071], [3.888, 0.28, 6.452], [4.923, 3.544, 5.874], [3.2, 8.618, 9.308], [9.679, 10.195, 7.729], [1.219, 2.571, 18.105], [2.76, 2.559, 21.759], [0.034, 2.55, 21.954], [4.164, 7.8, 22.249], [2.792, 0.802, 23.71], [8.044, 0.802, 23.71], [10.429, 4.274, 18.501], [9.156, 9.953, 17.994], [0.028, 6.047, 21.958], [8.038, 4.301, 23.725], [3.89, 4.11, 19.775], [1.324, 4.376, 20.017], [4.75, 0.696, 16.401], [4.356, 4.201, 16.375], [9.411, 4.297, 22.249], [2.788, 4.299, 23.719], [0.353, 0.795, 23.769], [1.429, 5.544, 17.688], [2.751, 6.044, 21.762], [6.376, 6.183, 17.974], [8.001, 6.045, 21.764], [7.896, 6.102, 19.577], [8.01, 2.561, 21.763], [0.034, 9.545, 21.95], [3.88, 6.212, 18.161], [3.883, 7.802, 20.156], [1.501, 2.55, 23.341], [8.04, 7.798, 23.714], [1.51, 10.2, 17.649], [5.599, 7.805, 23.779], [5.206, 7.825, 18.559], [5.325, 0.641, 18.363], [9.113, 5.695, 18.042], [9.18, 4.259, 20.158], [4.164, 4.301, 22.248], [6.752, 2.553, 23.346], [5.28, 9.55, 21.957], [6.761, 0.748, 19.814], [9.211, 0.822, 20.166], [6.448, 9.424, 18.002], [3.788, 8.113, 16.032], [9.109, 7.802, 20.102], [3.905, 9.524, 18.259], [0.349, 7.798, 23.774], [5.242, 4.481, 18.236], [5.604, 0.801, 23.771], [9.416, 7.796, 22.246], [5.597, 4.301, 23.778], [7.958, 9.487, 19.577], [4.17, 0.803, 22.245], [2.788, 7.798, 23.716], [6.748, 6.05, 23.349], [5.285, 2.554, 21.956], [7.702, 2.589, 19.625], [5.277, 6.053, 21.963], [2.412, 9.519, 19.615], [2.758, 9.548, 21.761], [2.393, 6.116, 19.554], [2.965, 10.014, 16.205], [6.629, 7.8, 19.934], [1.5, 9.545, 23.341], [1.412, 7.837, 19.439], [8.01, 9.548, 21.762], [10.429, 0.892, 18.53], [0.346, 4.297, 23.775], [9.421, 0.797, 22.244], [6.75, 9.55, 23.343], [3.92, 1.068, 19.86], [9.155, 2.556, 18.148], [1.496, 6.045, 23.345], [6.693, 4.373, 19.768], [2.424, 2.577, 19.733], [6.068, 2.564, 18.119], [1.519, 9.316, 14.82], [2.512, 0.778, 11.831], [9.887, 8.771, 9.892], [10.446, 0.993, 14.54], [9.56, 4.874, 13.334], [6.42, 8.845, 15.127], [4.361, 2.432, 14.901], [10.386, 7.817, 16.98], [6.317, 4.156, 10.768], [2.706, 1.121, 14.933], [1.344, 0.757, 20.025], [2.973, 6.044, 16.077], [5.698, 2.156, 13.015]]}, "structure_after_r2SCAN": {"cell_angstrom": [10.5, 10.5, 29.0], "elements": "O Si O O Si O O O O O O O Si Si O O Si Si O O Si O O O O O O Si Si O Si Si O Si Si Si O Si O O O Si Si O O O O O Si Si O O Si Si O O O O O O Si O O O O Si O O O O Si O O O O Hf O O Hf O O O O O O O Hf O O O O O O Hf O O O O Hf O O O Hf Hf O O Hf Hf O O O O O O O O Hf O Hf O Hf Hf O Hf O Hf O Hf O Hf Hf O Hf O O Hf O Hf Hf O O Hf O Hf O O Rb O Rb Rb Rb Y Rb Rb O O Y O", "tags": "11101010001001110000010010011111101100010101111100010010000101001011001012222211221111222121212211221211112221111112122212222121211121212221121111111111111111", "positions_angstrom": [[1.844, 5.444, 9.451], [1.757, 8.467, 13.48], [10.367, 1.416, 10.736], [10.174, 3.996, 5.221], [6.116, 1.077, 11.86], [6.128, 1.006, 5.699], [5.691, 1.367, 10.259], [4.032, 7.667, 8.322], [0.287, 7.834, 7.537], [8.171, 8.088, 7.887], [5.228, 10.332, 12.45], [9.475, 1.37, 5.612], [5.433, 10.312, 6.593], [2.696, 4.082, 9.332], [8.097, 1.441, 9.464], [7.703, 0.588, 11.835], [9.619, 8.668, 8.287], [2.504, 10.096, 6.855], [2.319, 4.42, 5.6], [2.261, 8.677, 6.053], [0.765, 8.012, 5.993], [6.979, 6.97, 9.985], [1.303, 0.606, 6.482], [10.314, 9.224, 5.382], [8.424, 8.106, 11.946], [5.412, 8.695, 6.276], [7.575, 3.194, 5.523], [1.53, 6.502, 10.597], [4.591, 8.931, 11.932], [2.336, 5.985, 11.876], [7.127, 7.104, 11.647], [8.708, 1.625, 11.002], [10.075, 4.064, 9.812], [4.936, 7.294, 7.018], [2.673, 4.414, 12.099], [0.468, 2.934, 10.539], [6.409, 2.52, 7.825], [6.594, 1.3, 8.887], [6.242, 6.45, 7.465], [1.72, 2.778, 9.434], [8.523, 5.543, 8.445], [9.918, 8.143, 11.335], [10.264, 0.127, 6.266], [8.753, 2.995, 11.767], [1.248, 3.524, 11.88], [3.17, 8.624, 12.595], [7.293, 5.781, 12.426], [5.738, 7.841, 12.111], [9.132, 2.937, 5.93], [0.816, 5.0, 5.853], [6.099, 10.469, 8.076], [2.044, 7.924, 10.077], [6.217, 2.586, 6.2], [9.75, 4.507, 8.319], [1.628, 7.067, 14.215], [9.269, 3.171, 7.534], [0.504, 5.069, 7.451], [4.152, 6.164, 6.142], [0.719, 6.55, 5.289], [4.276, 9.242, 10.363], [3.755, 4.588, 6.372], [3.312, 4.266, 13.512], [2.544, 9.824, 8.447], [3.454, 4.271, 7.936], [0.501, 8.767, 12.36], [7.463, 6.754, 8.458], [3.565, 3.998, 10.731], [-0.042, 6.631, 10.976], [3.888, 0.28, 6.452], [4.923, 3.544, 5.874], [3.235, 8.65, 9.302], [9.679, 10.195, 7.729], [1.65, 3.003, 17.45], [3.199, 3.022, 21.116], [0.473, 3.014, 21.311], [4.603, 8.264, 21.607], [3.231, 1.265, 23.068], [8.483, 1.266, 23.068], [10.855, 4.705, 17.878], [9.548, 10.461, 17.339], [0.467, 6.511, 21.316], [8.477, 4.765, 23.082], [4.316, 4.578, 19.194], [1.748, 4.794, 19.408], [5.161, 1.048, 15.831], [4.747, 4.581, 15.92], [9.85, 4.761, 21.607], [3.227, 4.763, 23.077], [0.792, 1.259, 23.126], [1.86, 5.96, 17.12], [3.191, 6.508, 21.119], [6.817, 6.636, 17.354], [8.44, 6.508, 21.121], [8.338, 6.546, 18.928], [8.45, 3.024, 21.121], [0.474, 10.009, 21.308], [4.313, 6.653, 17.56], [4.314, 8.256, 19.53], [1.941, 3.013, 22.699], [8.48, 8.262, 23.072], [1.916, 10.608, 17.125], [6.039, 8.268, 23.136], [5.635, 8.259, 17.961], [5.753, 1.081, 17.782], [9.504, 6.066, 17.345], [9.614, 4.719, 19.51], [4.603, 4.765, 21.606], [7.192, 3.017, 22.704], [5.72, 10.013, 21.315], [7.188, 1.193, 19.207], [9.628, 1.29, 19.529], [6.869, 9.864, 17.402], [4.124, 8.484, 15.376], [9.544, 8.256, 19.411], [4.321, 9.937, 17.643], [0.789, 8.262, 23.131], [5.681, 4.941, 17.69], [6.043, 1.265, 23.129], [9.855, 8.26, 21.604], [6.036, 4.765, 23.135], [8.38, 9.937, 18.944], [4.609, 1.267, 21.603], [3.228, 8.262, 23.074], [7.187, 6.514, 22.707], [5.724, 3.018, 21.314], [8.136, 3.031, 18.992], [5.716, 6.516, 21.32], [2.832, 9.958, 19.018], [3.198, 10.012, 21.118], [2.83, 6.547, 18.96], [3.354, 10.35, 15.674], [7.06, 8.243, 19.321], [1.94, 10.009, 22.699], [1.85, 8.267, 18.86], [8.45, 10.012, 21.119], [10.86, 1.34, 17.936], [0.786, 4.76, 23.133], [9.86, 1.261, 21.601], [7.19, 10.014, 22.701], [4.341, 1.512, 19.227], [9.58, 2.999, 17.487], [1.936, 6.509, 22.703], [7.138, 4.82, 19.167], [2.837, 3.027, 19.12], [6.497, 2.999, 17.514], [1.683, 9.726, 14.451], [2.554, 0.848, 11.764], [9.82, 8.842, 9.874], [10.813, 1.598, 14.469], [9.521, 5.062, 13.571], [6.976, 9.318, 14.679], [4.645, 2.806, 14.588], [10.79, 8.244, 16.544], [6.422, 4.152, 10.624], [3.022, 1.445, 14.457], [1.77, 1.237, 19.433], [3.354, 6.352, 15.517], [5.771, 2.338, 12.734]]}, "run_times": ["melt and quench of 2 cells with the learned potential PET-MAD, 64 runs (158 atoms): 3,027 to 5,849 s each on 4 vCPUs (AMD EPYC).", "r²SCAN relaxation, 123 runs (158 atoms): 144 to 1,060 s each on 16 vCPUs (AMD EPYC, Intel Xeon).", "HSE06 single point, 4 runs (158 atoms): 428 to 952 s each on 16 vCPUs (AMD EPYC, Intel Xeon)."]}